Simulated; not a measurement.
{"formula": "Ti4AsN3", "space_group": "P6_3/mmc", "property": "Bader charges", "method": {"name": "r²SCAN, with Bader's analysis of the density", "program": "our DFT code", "known_error": "In our tests on over 100 crystals, our DFT code's and VASP's mean charges of an element differed by 0.01 e in the median, and by about 0.3 e at most, in perchlorates, where our DFT code's match a calculation with all the electrons."}, "notes": ["Sites are numbered by element in the order of the structure's list, and are given only where an element's atoms differ by 0.05 e or more.", "A Bader charge is not an oxidation state: in a salt it's usually smaller, and in an alloy it also counts how the atoms share the space.", "Our own script averages the atoms' charges, and gives any maximum of the density on a bond between two like atoms of a non-metal or metalloid to those atoms.", "Electrons between the atoms, as in an electride, count as an atom's unless the density has a maximum there."], "values": {"mean_charges_e": {"Ti": 1.69, "As": -1.21, "N": -1.85}, "charges_of_unlike_sites_e": {"Ti1": 1.56, "Ti2": 1.83, "N1": -1.82, "N2": -1.87}, "mean_basin_volumes_Å3": {"Ti": 8.4, "As": 19.9, "N": 11.7}}, "structure": {"cell": {"a": 3.075, "c": 21.598}, "sites": [["Ti", "4e", 0, 0, 0.1632], ["Ti", "4f", "1/3", "2/3", 0.0574], ["As", "2c", "1/3", "2/3", 0.25], ["N", "2a", 0, 0, 0], ["N", "4f", "1/3", "2/3", 0.6112]], "relaxed_in": "r²SCAN", "starting_structure": "a calculated one from the Open Quantum Materials Database"}, "ground_state": {"method": "r²SCAN", "program": "our DFT code", "energy_above_hull_meV_per_atom": 69, "magnetic_order": "none"}, "run_times": {"this_property": ["Our DFT code, r²SCAN single point with Bader charges (16 atoms, 768 k-points): 27 s on 4 vCPUs (AMD EPYC)."]}}